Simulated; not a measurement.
{"guest": "Rh", "face": "ZrSi₂(021)", "about": "Rh in place of Zr, from the face inwards. That bears on whether it gathers at the face of a growing film of ZrSi2, or is buried in it. The face was cut from the crystal with a = 3.70, b = 14.79, c = 3.67 Å, with Si outermost.", "method": "Plane-wave PAW DFT in VASP 6.6.1, with its usual datasets at 450 eV. rev-vdW-DF2 made the structures, from the proposals of the learned potential PET-MAD. RPBE, BEEF-vdW and r²SCAN+rVV10 are single points on those, with all lengths scaled to each one's own lattice. The face is an ideal one, in a small cell with no other defect, and energies are electronic unless they say otherwise. The slab is Zr16Si32, 12.2 Å thick with its lowest 16 atoms held, in a cell of 0.61 nm² by 25.7 Å. Its k-mesh is 3×3 for structures and 4×5 shifted for energies, which are extrapolated from a Gaussian smearing of 0.2 eV, and have a dipole correction. The slab's runs have no spin, and each state was tested for a magnet from one start in rev-vdW-DF2. Against rev-vdW-DF2's, lengths are +0.7% in RPBE, +0.0% in BEEF-vdW, -0.2% in r²SCAN+rVV10. The guest is counted from solid Rh, and the atom that it replaces from solid Zr, which needn't be in equilibrium with this compound.", "search": "One Zr atom was replaced in each of 3 of its planes. At each site, PET-MAD relaxed 32 starts up to 1.5 Å off the site, and DFT the lowest one or two that stayed within 2.4 Å of it and left the other atoms on theirs. Any structure in which whole planes of the film had slid was set aside, even if lower, since these values are for the unfaulted film. The guest may be lower between the atoms, on top of the face, or where a neighbour has filled the site, none of which is sought here, and nor is any barrier.", "known_errors": ["Our check against measurements, mostly quoted ones, had only lone atoms in pure metals, with no halogen and only two on a lattice site. It added the interstitials' zero-point energies. For the deepest H's energy against the enthalpy of solution in the bulk, in 14 cases (H), rev-vdW-DF2 was off by a mean 0.11 eV (24% of their mean size), and by 21% in the changes between them, which met our mark. The first figure is 42% in RPBE, 52% in BEEF-vdW and 23% in r²SCAN+rVV10. For the face's state against the deepest, beside the enthalpy of segregation, in 15 cases (C, S, Si and H), rev-vdW-DF2 was off by a mean 0.29 eV (23% of their mean size), and by 56% in the changes between them, which missed our mark. The first figure is 25% in RPBE, 25% in BEEF-vdW and 30% in r²SCAN+rVV10. Those on a lattice site were off by 0.70 eV (50%) and 0.75 eV (79%), against measurements that we had marked beforehand as weak.", "In random samples, the differences between a case's states and tops moved by a mean 0.01 eV (1% of their mean size) and at most 0.10 eV, in 174 cases, with two more k-points each way in rev-vdW-DF2. Lone atoms' formation energies then moved by a mean 0.01 eV (1% of their mean size) and at most 0.14 eV, in 171 cases. The Bader charges' grid wasn't tested.", "Our DFT code, a second code with its own datasets, differed on the energies between states and tops by a mean 0.02 eV (1% of their mean size) and at most 0.14 eV, in 122 cases, and in r²SCAN+rVV10 by a mean 0.02 eV (1% of their mean size) and at most 0.15 eV, in 122 cases. It didn't repeat the formation energies.", "On lattice sites, a larger slab moved those differences in rev-vdW-DF2 by a mean 0.11 eV (13% of their mean size) and at most 0.53 eV, in 18 cases, and the formation energies by a mean 0.09 eV (5% of their mean size) and at most 0.59 eV, in 20 cases.", "Between the atoms, a larger slab moved those differences in rev-vdW-DF2 by a mean 0.08 eV (4% of their mean size) and at most 0.37 eV, in 9 cases, and the formation energies by a mean 0.05 eV (4% of their mean size) and at most 0.20 eV, in 9 cases.", "With three times the starts, on the same potential, 1 of 119 states and 1 of 15 tops were new or over 0.05 eV lower."], "sites": [{"site_under_the_outermost_atoms_Å": 1.1, "the_guest_lies": "in the site", "formation_energy_eV": {"rev-vdW-DF2": 1.06, "RPBE": 0.91, "BEEF-vdW": 0.95, "r²SCAN+rVV10": 1.13, "range": "0.22 eV, 22% of their mean size", "signs": "agree"}, "energy_over_that_at_4.6_Å_eV": {"rev-vdW-DF2": -1.39, "RPBE": -1.35, "BEEF-vdW": -1.41, "r²SCAN+rVV10": -1.5, "range": "0.15 eV, 11% of their mean size", "signs": "agree"}, "in_rev-vdW-DF2": {"move_off_the_site_Å": 0.56, "height_over_the_clean_face's_outermost_atoms_Å": -1.54, "nearest_neighbours_Å": {"Si": [2.39, 2.53, 2.53, 2.53, 2.61, 2.64, 2.71, 2.73]}, "bader_charge_e": -0.8, "largest_move_of_a_film_atom_Å": 0.62, "it_and_its_neighbours_Å": "Rh 0.00 0.00 -1.54; Si -0.79 -0.16 -3.79; Si -2.28 -0.49 -0.57; Si -1.99 1.51 -1.98; Si -1.21 -2.18 -1.99; Si 2.14 -1.29 -2.29; Si 1.38 2.12 -2.28; Si 2.00 -0.93 0.04; Si 1.39 1.73 0.05"}}, {"site_under_the_outermost_atoms_Å": 4.3, "the_guest_lies": "in the site", "formation_energy_eV": {"rev-vdW-DF2": 2.61, "RPBE": 2.43, "BEEF-vdW": 2.54, "r²SCAN+rVV10": 2.81, "range": "0.38 eV, 15% of their mean size", "signs": "agree"}, "energy_over_that_at_4.6_Å_eV": {"rev-vdW-DF2": 0.15, "RPBE": 0.17, "BEEF-vdW": 0.18, "r²SCAN+rVV10": 0.17, "range": "0.03 eV, 18% of their mean size", "signs": "agree"}, "in_rev-vdW-DF2": {"move_off_the_site_Å": 0.57, "height_over_the_clean_face's_outermost_atoms_Å": -4.56, "nearest_neighbours_Å": {"Si": [2.45, 2.47, 2.51, 2.53, 2.64, 2.72, 2.79, 2.87]}, "bader_charge_e": -0.78, "largest_move_of_a_film_atom_Å": 0.23, "it_and_its_neighbours_Å": "Rh 0.00 0.00 -4.56; Si -1.06 -2.07 -5.34; Si -2.26 -0.41 -3.66; Si -0.63 -0.03 -6.99; Si -1.80 1.60 -5.31; Si 0.83 -1.45 -2.52; Si 2.28 -1.13 -5.52; Si 0.07 1.91 -2.51; Si 1.53 2.23 -5.52"}}, {"site_under_the_outermost_atoms_Å": 4.6, "the_guest_lies": "in the site", "formation_energy_eV": {"rev-vdW-DF2": 2.45, "RPBE": 2.26, "BEEF-vdW": 2.36, "r²SCAN+rVV10": 2.63, "range": "0.37 eV, 15% of their mean size", "signs": "agree"}, "in_rev-vdW-DF2": {"move_off_the_site_Å": 0.56, "height_over_the_clean_face's_outermost_atoms_Å": -4.7, "nearest_neighbours_Å": {"Si": [2.42, 2.43, 2.46, 2.65, 2.7, 2.72, 2.74]}, "bader_charge_e": -0.79, "largest_move_of_a_film_atom_Å": 0.19, "it_and_its_neighbours_Å": "Rh 0.00 0.00 -4.70; Si 2.32 0.25 -5.36; Si 1.06 1.94 -3.69; Si -0.71 1.42 -6.59; Si 1.76 -1.75 -3.77; Si 0.56 -0.15 -2.06; Si -2.12 0.95 -3.28; Si 0.09 -2.06 -6.51"}}], "run_times": ["rev-vdW-DF2 single points on a crystal at several volumes in VASP, 3 runs (1 to 6 atoms): 289 to 877 s each on 16 vCPUs (AMD EPYC, Intel Xeon).", "RPBE single points on a crystal at several volumes in VASP, 3 runs (1 to 6 atoms): 28 to 248 s each on 16 vCPUs (Intel Xeon).", "BEEF-vdW single points on a crystal at several volumes in VASP, 3 runs (1 to 6 atoms): 242 to 932 s each on 16 vCPUs (Intel Xeon).", "r²SCAN+rVV10 single points on a crystal at several volumes in VASP, 3 runs (1 to 6 atoms): 82 to 2,069 s each on 16 vCPUs (AMD EPYC).", "a search with the learned potential PET-MAD, 4 runs (48 atoms): 36 to 46 s each on 16 vCPUs (AMD EPYC, Intel Xeon).", "rev-vdW-DF2 relaxation of a slab in VASP, with the learned potential PET-MAD choosing the steps, 7 runs (48 atoms): 374 to 748 s each on 16 vCPUs (AMD EPYC, Intel Xeon).", "rev-vdW-DF2 single point on a slab in VASP, with Bader's charges by critic2, 4 runs (48 atoms): 431 to 505 s each on 16 vCPUs (AMD EPYC, Intel Xeon).", "RPBE, BEEF-vdW and r²SCAN+rVV10 single points on a slab in VASP, 4 runs (48 atoms): 1,363 to 2,266 s each on 16 vCPUs (AMD EPYC).", "rev-vdW-DF2 test for spin in VASP, 4 runs (48 atoms): 856 to 958 s each on 16 vCPUs (AMD EPYC, Intel Xeon)."]}